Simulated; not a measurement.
{"formula": "Eu2ZnVO2Se2", "space_group": "P3m1", "property": "relaxed structure and formation energy", "method": {"name": "r²SCAN", "program": "dft", "known_error": "On magnetic metals in our tests, it missed measured formation enthalpies by 0.08 eV per atom and volumes by 2% on average. Its competing phases and elements may have used any of our builds. Put on one zero, their energies agreed within 0.13 meV per atom in nine of ten, but about one magnetic run in fifty ended in another state."}, "notes": ["A learned potential took the relaxation's first steps, and DFT finished it. No distortion of lower symmetry was looked for, except any that an order of spins or orbitals brings, so the crystal may be unstable against one.", "The hull is built from a list of measured and predicted phases of these elements, in the same method. Most of those were relaxed by a learned potential and then loosely by DFT, which in a few left the potential's cell as it was.", "In our tests the cohesive energies of 22 transition metals missed by 0.4 eV per atom on average, and a compound carries its elements' errors in proportion.", "A label such as Eu1 counts that element's sites, in the structure's order.", "Our list of phases has no other structure of this formula, so none was compared.", "r²SCAN can make the volume of a compound of divalent Eu 5% too small.", "r²SCAN can give a metal moments that are too large, or that the real one lacks, and can choose the wrong order."], "caution": "Some of these results are doubtful; see the notes after them.", "structure": {"cell": {"a": 3.937, "c": 11.929}, "sites": [["Eu", "1a", 0, 0, 0], ["Eu", "1b", "1/3", "2/3", 0.5018], ["Zn", "1c", "2/3", "1/3", 0.2247], ["V", "1c", "2/3", "1/3", 0.7192], ["O", "1c", "2/3", "1/3", 0.0665], ["O", "1c", "2/3", "1/3", 0.559], ["Se", "1a", 0, 0, 0.3078], ["Se", "1b", "1/3", "2/3", 0.819]], "relaxed_in": "r²SCAN", "before_relaxation": {"source": "a calculated one from the Open Quantum Materials Database", "space_group": "P3m1", "cell": {"a": 3.92, "c": 11.939}, "sites": [["Eu", "1a", 0, 0, 0], ["Eu", "1b", "1/3", "2/3", 0.4865], ["Zn", "1c", "2/3", "1/3", 0.2163], ["V", "1c", "2/3", "1/3", 0.7101], ["O", "1c", "2/3", "1/3", 0.0581], ["O", "1c", "2/3", "1/3", 0.5477], ["Se", "1a", 0, 0, 0.3019], ["Se", "1b", "1/3", "2/3", 0.8173]]}}, "values": {"formation_energy_eV_per_atom": -2.002, "energy_above_hull_meV_per_atom": 238, "cohesive_energy_eV_per_atom": 4.66, "band_gap_eV": 0.0, "states_at_fermi_level_per_eV_per_atom": 0.37, "unenhanced_sommerfeld_coefficient_mJ_per_K2_per_mol_of_atoms": 0.87, "density_g_per_cm3": 6.33, "volume_Å3_per_atom": 20.02, "magnetic_order": "antiferromagnetic", "kind_of_order_is_decided_in_this_method": false, "net_moment_μB_per_formula_unit": 0.0, "dimensions_of_bonding": 3, "is_polar": true, "nearest_neighbours_Å": {"Zn–O": 1.89, "V–O": 1.91, "Eu–O": 2.37, "Zn–Se": 2.48, "V–Se": 2.57}, "neighbours": {"Eu1": "3 O at 2.41 Å and 3 Se at 3.13 Å [EuO₃Se₃ octahedron, angles 78 to 110°; 1 more Se at 3.67 Å]", "Eu2": "3 O at 2.37 Å and 3 Se at 3.24 Å [EuO₃Se₃ octahedron, angles 75 to 112°; 1 more Se at 3.78 Å]", "Zn": "1 O at 1.89 Å and 3 Se at 2.48 Å [ZnOSe₃ tetrahedron, angles 105 to 114°]", "V": "1 O at 1.91 Å and 3 Se at 2.57 Å [VOSe₃ tetrahedron, angles 100 to 118°]", "O1": "1 Zn at 1.89 Å and 3 Eu at 2.41 Å", "O2": "1 V at 1.91 Å and 3 Eu at 2.37 Å", "Se1": "3 Zn at 2.48 Å and 3 Eu at 3.24 Å", "Se2": "3 V at 2.57 Å and 3 Eu at 3.13 Å"}, "shortest_distances_of_other_pairs_Å": {"Eu–V": 3.45, "Eu–Zn": 3.51, "Eu–Eu": 3.94, "Zn–Zn": 3.94, "V–V": 3.94}, "lowest_mixture_of_other_formulas": [{"formula": "EuSe", "space_group": "Fm-3m", "share_of_atoms": 0.405, "formation_energy_eV_per_atom": -2.331, "structure_is_from": "the Materials Project"}, {"formula": "V2O3", "space_group": "C2/c", "share_of_atoms": 0.208, "formation_energy_eV_per_atom": -2.653, "structure_is_from": "the Materials Project"}, {"formula": "EuVO3", "space_group": "Pnma", "share_of_atoms": 0.208, "formation_energy_eV_per_atom": -3.09, "structure_is_from": "the Materials Project"}, {"formula": "ZnSe", "space_group": "F-43m", "share_of_atoms": 0.096, "formation_energy_eV_per_atom": -0.851, "structure_is_from": "the Materials Project"}, {"formula": "Eu4Zn51", "space_group": "R-3", "share_of_atoms": 0.083, "formation_energy_eV_per_atom": -0.227, "structure_is_from": "the Materials Project"}], "energy_above_that_mixture_meV_per_atom": 238}, "notes_on_the_results": {"notes": ["The states at the Fermi level are averaged over about 0.1 eV. Its bands overlap so little that this average may be what gives it most of them, so they and the Sommerfeld coefficient are only rough.", "Through its 3 O and 3 Se, Eu1 shares edges with 6 Eu and 3 V, and corners with 3 Zn and 3 V. Through its 3 O and 3 Se, Eu2 shares edges with 6 Eu and 3 Zn, and corners with 3 Zn and 3 V. Through its 1 O and 3 Se, Zn shares edges with 3 Eu, and corners with 6 Eu and 6 Zn (Zn–Se–Zn 105°). Through its 1 O and 3 Se, V shares edges with 3 Eu, and corners with 6 Eu and 6 V (V–Se–V 100°).", "The formation energy is relative to distorted bcc Eu (antiferromagnetic in r²SCAN), hcp Zn, bcc V, O₂ molecules and trigonal Se.", "The magnetic order is undecided, since the lowest states are too close to rank with confidence.", "The V ions lie on a symmetry axis and, by a rough count from the net moment, may have their d level partly filled, and no run started from a Jahn–Teller distortion that alternates from ion to ion. So r²SCAN could have missed a gap that needs such a distortion, or an order of the orbitals or charges.", "It has no gap, as the valence and conduction bands overlap, by at least 0.04 eV. r²SCAN puts europium's filled 4f states too high, which often closes a gap. In that functional the crystal's electrons nearly fill whole bands, so the real one may well be a semiconductor."]}, "run_times": {"relaxation_and_ground_state": ["The learned potential PET-OMat, first guess at the structure, which DFT may not use (8 atoms): 8 s on 4 vCPUs (AMD EPYC).", "r²SCAN single point, 5 runs (8 atoms, spin-polarised): from 23 s (72 k-points) to 48 s (400 k-points, light settings) on 4 vCPUs (Intel Xeon), summing to 3.3 min.", "r²SCAN single point, 18 runs (spin-polarised): from 6 s to 50 s (both of those: 16 atoms, 200 k-points, light settings) on 16 vCPUs, summing to 7.6 min.", "r²SCAN relaxation, 3 runs (spin-polarised): from 18 s (16 atoms, 144 k-points, 6 steps) to 28 s (8 atoms, 225 k-points, 7 steps) on 16 vCPUs, summing to 72 s.", "r²SCAN single point with band energies (16 atoms, 441 k-points, bands at 121 k-points, spin-polarised): 92 s on 16 vCPUs (Intel Xeon).", "Together these used 3.0 vCPU-hours."]}}